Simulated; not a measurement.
{"formula": "Y5Pb3", "space_group": "P6_3/mcm", "property": "shifts of the vibrations at Γ with pressure", "method": {"name": "harmonic modes at Γ, from force constants by displacements in r²SCAN, in cells with 2% less and more volume, with the shape and atoms relaxed, in the same magnetic order", "program": "The DFT code, with our own scripts for the modes and their slopes", "known_error": "In our only test on a metal, Sb, the slope was nearly twice the measured one, while in 14 insulators without moments, half of 62 measured slopes, all under 10 cm⁻¹ per GPa, were met within 0.4."}, "notes": ["A Grüneisen parameter is −d ln ν/d ln V, and a slope is that times the frequency over the bulk modulus, both at zero pressure and 0 K.", "Under 50 cm⁻¹ neither a Grüneisen parameter nor a slope counts as a value, since a small error in the forces can change them much.", "In our tests, two codes' Grüneisen parameters differed by up to 0.15 for lines above 170 cm⁻¹, and mostly by up to 0.4 for those from 90 to 150, and none under 90 was compared. For a line near 90 cm⁻¹ that pressure softens fast, they were −5.9 and −4.4.", "In our tests on 20 non-magnetic metals in r²SCAN, 1.5 times the k-points along each axis changed the highest line's Grüneisen parameter by 3% or less in 18, and by 10 and 14% in the other two.", "The k-points can move a metal's low modes far: in our tests a denser mesh raised one by half in one metal, and made a large imaginary one real in another.", "The vibrations are calculated without spin–orbit coupling, which can shift them with such heavy atoms."], "caution": "Some of these results are doubtful; see the notes after them.", "structure": {"cell": {"a": 9.032, "c": 6.662}, "sites": [["Y", "4d", "1/3", "2/3", 0], ["Y", "6g", 0.239, 0, 0.25], ["Pb", "6g", 0.6066, 0, 0.25]], "relaxed_in": "r²SCAN", "starting_structure": "a calculated one from the Materials Project"}, "values": {"highest_mode_slope_cm-1_per_GPa": 4.2, "highest_mode_gruneisen_parameter": 1.34, "least_gruneisen_parameter_of_modes_from_50_cm-1": 1.1, "modes": [{"frequency_cm-1": 43, "symmetry": "E1g", "allowed_in": "Raman", "gruneisen_parameter": null, "slope_cm-1_per_GPa": null, "kinetic_energy_and_motion": "Pb 68%, Y 32%"}, {"frequency_cm-1": 60, "symmetry": "E2u", "allowed_in": "neither Raman nor infrared", "gruneisen_parameter": 1.4, "slope_cm-1_per_GPa": 1.4, "kinetic_energy_and_motion": "Pb 96%"}, {"frequency_cm-1": 67, "symmetry": "E2g", "allowed_in": "Raman", "gruneisen_parameter": 1.1, "slope_cm-1_per_GPa": 1.2, "kinetic_energy_and_motion": "Pb 76%, Y 24%"}, {"frequency_cm-1": 77, "symmetry": "A2u", "allowed_in": "infrared", "gruneisen_parameter": 2.0, "slope_cm-1_per_GPa": 2.5, "kinetic_energy_and_motion": "Y 73%, Pb 27%"}, {"frequency_cm-1": 79, "symmetry": "E1g", "allowed_in": "Raman", "gruneisen_parameter": 2.0, "slope_cm-1_per_GPa": 2.6, "kinetic_energy_and_motion": "Y 93%"}, {"frequency_cm-1": 79, "symmetry": "B2g", "allowed_in": "neither Raman nor infrared", "gruneisen_parameter": 1.4, "slope_cm-1_per_GPa": 1.8, "kinetic_energy_and_motion": "Pb 98%"}, {"frequency_cm-1": 80, "symmetry": "A2g", "allowed_in": "neither Raman nor infrared", "gruneisen_parameter": 1.3, "slope_cm-1_per_GPa": 1.7, "kinetic_energy_and_motion": "Pb 85%, Y 15%"}, {"frequency_cm-1": 82, "symmetry": "B1u", "allowed_in": "neither Raman nor infrared", "gruneisen_parameter": 1.3, "slope_cm-1_per_GPa": 1.8, "kinetic_energy_and_motion": "Pb 88%"}, {"frequency_cm-1": 82, "symmetry": "E1u", "allowed_in": "infrared", "gruneisen_parameter": 1.1, "slope_cm-1_per_GPa": 1.5, "kinetic_energy_and_motion": "Pb 78%, Y 22%"}, {"frequency_cm-1": 86, "symmetry": "E2g", "allowed_in": "Raman", "gruneisen_parameter": 1.6, "slope_cm-1_per_GPa": 2.2, "kinetic_energy_and_motion": "Y 58%, Pb 42%"}, {"frequency_cm-1": 89, "symmetry": "B2u", "allowed_in": "neither Raman nor infrared", "gruneisen_parameter": 1.4, "slope_cm-1_per_GPa": 2.0, "kinetic_energy_and_motion": "Pb 83%, Y 17%"}, {"frequency_cm-1": 89, "symmetry": "A1g", "allowed_in": "Raman", "gruneisen_parameter": 1.2, "slope_cm-1_per_GPa": 1.8, "kinetic_energy_and_motion": "Pb 93%"}, {"frequency_cm-1": 102, "symmetry": "E2u", "allowed_in": "neither Raman nor infrared", "gruneisen_parameter": 2.2, "slope_cm-1_per_GPa": 3.7, "kinetic_energy_and_motion": "Y 100%"}, {"frequency_cm-1": 103, "symmetry": "E2g", "allowed_in": "Raman", "gruneisen_parameter": 1.5, "slope_cm-1_per_GPa": 2.5, "kinetic_energy_and_motion": "Pb 54%, Y 46%"}, {"frequency_cm-1": 112, "symmetry": "B1g", "allowed_in": "neither Raman nor infrared", "gruneisen_parameter": 1.6, "slope_cm-1_per_GPa": 2.9, "kinetic_energy_and_motion": "Y 100%"}, {"frequency_cm-1": 113, "symmetry": "E1u", "allowed_in": "infrared", "gruneisen_parameter": 1.4, "slope_cm-1_per_GPa": 2.5, "kinetic_energy_and_motion": "Y 79%, Pb 21%"}, {"frequency_cm-1": 117, "symmetry": "B2g", "allowed_in": "neither Raman nor infrared", "gruneisen_parameter": 2.7, "slope_cm-1_per_GPa": 5.2, "kinetic_energy_and_motion": "Y 98%"}, {"frequency_cm-1": 121, "symmetry": "E2u", "allowed_in": "neither Raman nor infrared", "gruneisen_parameter": 1.9, "slope_cm-1_per_GPa": 3.8, "kinetic_energy_and_motion": "Y 97%"}, {"frequency_cm-1": 123, "symmetry": "A2u", "allowed_in": "infrared", "gruneisen_parameter": 1.6, "slope_cm-1_per_GPa": 3.1, "kinetic_energy_and_motion": "Y 85%"}, {"frequency_cm-1": 128, "symmetry": "E1g", "allowed_in": "Raman", "gruneisen_parameter": 1.9, "slope_cm-1_per_GPa": 4.0, "kinetic_energy_and_motion": "Y 75%, Pb 25%"}, {"frequency_cm-1": 138, "symmetry": "B1u", "allowed_in": "neither Raman nor infrared", "gruneisen_parameter": 1.6, "slope_cm-1_per_GPa": 3.5, "kinetic_energy_and_motion": "Y 89%"}, {"frequency_cm-1": 139, "symmetry": "E2g", "allowed_in": "Raman", "gruneisen_parameter": 1.7, "slope_cm-1_per_GPa": 3.9, "kinetic_energy_and_motion": "Y 82%, Pb 18%"}, {"frequency_cm-1": 144, "symmetry": "A1g", "allowed_in": "Raman", "gruneisen_parameter": 1.5, "slope_cm-1_per_GPa": 3.5, "kinetic_energy_and_motion": "Y 93%"}, {"frequency_cm-1": 144, "symmetry": "E1u", "allowed_in": "infrared", "gruneisen_parameter": 1.9, "slope_cm-1_per_GPa": 4.5, "kinetic_energy_and_motion": "Y 71%, Pb 29%"}, {"frequency_cm-1": 151, "symmetry": "B2u", "allowed_in": "neither Raman nor infrared", "gruneisen_parameter": 1.6, "slope_cm-1_per_GPa": 3.9, "kinetic_energy_and_motion": "Y 83%, Pb 17%"}, {"frequency_cm-1": 155, "symmetry": "A2g", "allowed_in": "neither Raman nor infrared", "gruneisen_parameter": 1.4, "slope_cm-1_per_GPa": 3.5, "kinetic_energy_and_motion": "Y 91%"}, {"frequency_cm-1": 166, "symmetry": "E1u", "allowed_in": "infrared", "gruneisen_parameter": 1.5, "slope_cm-1_per_GPa": 4.0, "kinetic_energy_and_motion": "Y 86%"}, {"frequency_cm-1": 170, "symmetry": "E2g", "allowed_in": "Raman", "gruneisen_parameter": 1.54, "slope_cm-1_per_GPa": 4.3, "kinetic_energy_and_motion": "Y 90%"}, {"frequency_cm-1": 181, "symmetry": "B1u", "allowed_in": "neither Raman nor infrared", "gruneisen_parameter": 2.03, "slope_cm-1_per_GPa": 6.0, "kinetic_energy_and_motion": "Y 99%"}, {"frequency_cm-1": 192, "symmetry": "A2g", "allowed_in": "neither Raman nor infrared", "gruneisen_parameter": 1.34, "slope_cm-1_per_GPa": 4.2, "kinetic_energy_and_motion": "Y 94%"}], "bulk_modulus_GPa": 61, "percent_change_of_axes_for_1_percent_of_volume": {"a": 0.27, "c": 0.45}}, "ground_state": {"method": "r²SCAN", "program": "dft", "energy_above_hull_meV_per_atom": 0, "magnetic_order": "ferromagnetic", "kind_of_order_is_decided_in_this_method": false}, "notes_on_the_results": {"notes": ["If it's really a metal, free electrons largely hide the infrared lines.", "A separate calculation of its harmonic spectrum, by frozen waves, found no imaginary mode at its own wavevectors.", "The remaining notes are on the crystal's structure and ground state.", "The magnetic order is undecided, since the lowest states are too close to rank with confidence. DFT often gives a metal weak moments that the real one lacks, so this one's may not be real."]}, "run_times": {"this_property": ["r²SCAN relaxation in a fixed cell, 5 runs (16 atoms, 288 k-points, spin-polarised): from 50 s (1 step) to 76 s (3 steps) on 16 vCPUs (AMD EPYC), summing to 5.3 min.", "r²SCAN finite-difference Γ-point phonons with their ground state, 3 runs (16 atoms, 288 k-points, spin-polarised): 25 to 35 min each on 16 vCPUs (Intel Xeon), summing to 88 min.", "Together these used 25 vCPU-hours."]}}